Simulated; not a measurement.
{"formula": "Y3In3USe8", "space_group": "R-3m", "property": "magnetic ground state among collinear orders", "method": {"name": "r²SCAN+rVV10", "program": "dft", "known_error": "On compounds of Ce, Yb and the actinides in our tests, it told rightly whether a magnet has a net moment or is an antiferromagnet in 29 of 41, and gave moments to 30 of 43 that have no magnetic order. Its competing phases and elements may have used any of our builds. Put on one zero, their energies agreed within 0.13 meV per atom in nine of ten, but about one magnetic run in fifty ended in another state."}, "notes": ["The moments are spins alone, and a site's is that within a sphere whose radius is about 0.4 of its atom's shortest bond.", "A label such as Se2 counts that element's sites, in the structure's order.", "The values with spin–orbit coupling rest on a further run, with no atom moved and the spins started along c. All the others leave it out. A small change in an actinide's spin doesn't show that the coupling matters little.", "A partly filled 5f shell has several states in r²SCAN, and a calculation can end in one that is up to 0.1 eV per atom above the lowest, with another gap and another ranking of the magnetic orders.", "The moments on uranium are the spins alone, without the orbital moment, which opposes the spin and is usually as large or larger. The real moments on uranium, and their order, may be quite different, or they may vanish.", "The fillings of the 5f orbitals in these states weren't compared, so some of the difference between them may not be a coupling of the spins.", "r²SCAN puts the filled 5f levels of uranium too high and the empty ones too low, so the real gap may be much wider than r²SCAN's."], "caution": "Some of these results are doubtful; see the notes after them.", "structure": {"cell": {"a": 8.224, "c": 22.948}, "sites": [["Y", "9d", 0.5, 0, 0.5], ["In", "9e", 0.5, 0, 0], ["U", "3b", 0, 0, 0.5], ["Se", "6c", 0, 0, 0.2364], ["Se", "18h", 0.1655, 0.8345, 0.5696]], "relaxed_in": "r²SCAN+rVV10", "starting_structure": "a calculated one from the Alexandria database"}, "values": {"magnetic_order": "antiferromagnetic", "kind_of_order_is_decided_in_this_method": true, "net_moment_μB_per_formula_unit": 0.0, "site_moments_μB": {"U": [2.01, -2.01], "Se2": [0.03, -0.03]}, "with_spin_orbit": {"sizes_of_spin_moments_μB": {"U": 1.85}}, "without_it_on_the_same_k_points": {"sizes_of_spin_moments_μB": {"U": 2.0}}, "list_of_orders_from_another_structure_or_filling": [{"order": "the ground state's order (spins opposed in half of the U–U pairs at 8.21 Å and none at 8.99 Å)", "energy_meV_per_magnetic_atom": -18.5}, {"order": "spins opposed in none of the U–U pairs at 8.21 Å and all at 8.99 Å", "energy_meV_per_magnetic_atom": -0.3}, {"order": "parallel spins", "energy_meV_per_magnetic_atom": 0}, {"order": "spins opposed in all of the U–U pairs at 8.21 Å and none at 8.99 Å", "energy_meV_per_magnetic_atom": 35}]}, "ground_state": {"method": "r²SCAN+rVV10", "program": "dft", "energy_above_hull_meV_per_atom": 58}, "notes_on_the_results": {"notes": ["By their coarse meshes of k-points, the list's energies can be several meV off.", "The runs in the list of orders had another structure, spin state or filling of the orbitals than the ground state, so their energies don't measure the coupling of its spins.", "Spins are opposed in 2/3 of the U–U pairs at 8.22 Å and in 1/3 at 9.00 Å. The spins form alternating (101) layers, 6.8 Å apart. With its spins parallel, the net moment is 2.00 μB per formula unit, which counts the spin outside the spheres too.", "This is the lowest state found from 12 collinear starts. The list's distances and energies, per U, are from rougher runs with fewer k-points, on one structure close to the final one. With the two compared states relaxed and with the full k-points, this state lies 21 meV per U below parallel spins. The list leaves out further states, from +36 up.", "Parallel spins gain 92 meV per U on leaving the crystal's symmetry, under which the electrons share a degenerate level's orbitals equally. That comes from filling some of those orbitals rather than others, together with the distortion, and mostly from the filling if the atoms hardly move. The comparison of the orders allows for it.", "Spin–orbit coupling, which the search of orders leaves out, splits an f shell's levels by itself, so the real crystal may gain nothing by distorting.", "A distortion to a lower symmetry strains the crystal by up to 0.3%, which is averaged out in the structure that is given.", "The ground state's band edges weren't searched for again with spin–orbit coupling, so its gap with that may be too wide."]}}